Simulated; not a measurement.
{"formula": "Ca2Zn6Ge3", "space_group": "P-62m", "property": "optical response and colour of a metal", "method": {"name": "r²SCAN", "program": "dft", "known_error": "In our tests on 21 metals, its reflectance near 633 nm missed the measured one by 4 percentage points in the median, but by 19 to 28 in copper, TiN and AuAl₂, and in an earlier test by 38 in VN."}, "notes": ["The spectrum is that of independent particles, without local fields or spin–orbit coupling. The free electrons' damping isn't calculated, but taken as 0.1 eV. The transitions between bands are smeared by 0.1 eV, and their lifetimes, which would smooth peaks and dips, are left out.", "A reflectance is a flat surface's at normal incidence, and the colour is that of its mirror reflection in daylight. They and ε are means over polarisations. The film is free-standing and has that mean ε, and the sunlight is AM1.5G. The sphere is far smaller than the wavelength, and a value for a range is a mean over photon energy.", "The lowest plasmon is taken as the first energy at which ε₁ rises through zero with an ε₂ under 2, or under 5 if that zero is sharp. The strongest peak of energy loss can lie far higher. Over 8 eV ε₁ often grazes zero, so the plasmon can be many eV wide, and another zero could have counted. Its energy hasn't been tested against measurement."], "values": {"unscreened_plasma_energy_of_free_electrons_eV": 3.09, "least_unscreened_plasma_energy_over_polarisations_eV": 2.19, "polarisation_of_plasmon_and_onset": "along c", "lowest_plasmon_eV": 13.53, "interband_onset_eV": 0.37, "reflectance_percent": {"450 nm": 58, "550 nm": 52, "633 nm": 48, "650 nm": 47}, "permittivity_at_633_nm": {"ε1": 17, "ε2": 19}, "interband_ε2": {"0.5 eV": 10, "0.75 eV": 14, "1 eV": 23, "1.25 eV": 15, "1.5 eV": 15, "2 eV": 19, "3 eV": 26, "5 eV": 6.9}, "colour_CIELAB": {"L*": 77, "a*": 0, "b*": -6, "C*": 6}, "sunlight_absorbed_by_an_opaque_piece_percent": 49, "daylight_through_a_10_nm_film_percent": 17, "width_of_hyperbolic_range_eV": 0.11, "absorption_of_a_small_sphere_in_water_um2_per_um3": {"400 to 700 nm": 7.7, "700 to 1350 nm": 4.3}, "mean_interband_ε2_from_800_to_2500_nm": 16}, "structure": {"cell": {"a": 7.558, "c": 4.143}, "sites": [["Ca", "2c", "1/3", "2/3", 0], ["Zn", "3f", 0.1894, 0, 0], ["Zn", "3g", 0.7041, 0, 0.5], ["Ge", "3g", 0.3701, 0, 0.5]], "relaxed_in": "r²SCAN", "starting_structure": "a calculated one, made by putting other elements into a structure from the Materials Project or the Crystallography Open Database and relaxing it with the learned potential PET-OMat"}, "ground_state": {"method": "r²SCAN", "program": "dft", "energy_above_hull_meV_per_atom": 0, "magnetic_order": "none"}, "notes_on_the_results": {"notes": ["The free electrons' plasma energy is 3.09 eV (2.2 across c and 4.4 along c). The plasmon is given for light polarised along c, where the crystal conducts best. That polarisation's ε₁ first rises through zero at 0.90 eV, but with an ε₂ of 14 that is too damped to count as a plasmon. The lowest zero that is sharp, or has little loss, is the plasmon at 13.53 eV.", "Up to 8 eV, the mean ε₂ of the transitions between bands has local peaks of 23 at 1.0 eV and 31 at 2.8 eV. For light polarised along c, the ε₂ of the transitions between bands first reaches 1 at 0.37 eV. A clear window, in which it stays under 1 just above the plasmon, is looked for only where the plasmon lies under 5 eV.", "At 633 nm, depending on the polarisation, it reflects 50% across c and 43% along c, a contrast of 7 points.", "The absorption of a small sphere of it in water has no strong, clear peak between 0.5 and 5 eV, but rises to 69 μm² per μm³ by 5 eV. The sphere's plasmon needs ε₁ near −3.5 and a small ε₂.", "From 0.57 eV to 0.68 eV the crystal is hyperbolic: ε₁ is negative for one polarisation and positive for another, and in both larger in size than ε₂. The loss matters least at 0.66 eV, where ε is 22 + 16i across c and −15 + 11i along c. Its lower end is set by the positive ε₁, and just beyond it ε is 17 + 17i across c. Its upper end is set by the negative ε₁, and just beyond it ε is −11 + 12i along c."]}, "run_times": {"this_property": ["r²SCAN single point with independent-particle optics (11 atoms, 396 k-points, 70 empty bands, k·p interpolation between the k-points): 54 min on 4 vCPUs (AMD EPYC)."]}}